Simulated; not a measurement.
{"material": "amorphous Cu₂₅Nb₁₈.₈Ni₁₈.₈Ti₁₈.₈Zr₁₈.₈", "nominal_atomic_percent": {"Cu": 25.0, "Nb": 18.8, "Ni": 18.8, "Ti": 18.8, "Zr": 18.8}, "how_its_cells_were_made": "The learned potential PET-MAD-S 1.6 cooled 6 melts of about 101 atoms (starting temperature 1900 to 2200 K) at 15 to 17 K/ps, with its pressure corrected to DFT's, to 45% of their starting temperature, and then to 300 K in a few ps. VASP, in r²SCAN at one k-point, without spin, then relaxed each glass's atoms and volume at 0 K. So fast a quench leaves more disorder than a real glass has, and the composition may really crystallise or unmix.", "cell": "Number 3 of 6. One cell's values scatter about the glass's.", "atoms_in_the_cell": {"Cu": 25, "Nb": 19, "Ni": 19, "Ti": 19, "Zr": 19}, "structure": {"method": "A learned potential's quench, relaxed in r²SCAN by VASP.", "cubic_cell_side_angstrom": 11.67, "positions_angstrom": {"Cu": [[3.13, 5.22, 0.29], [1.39, 8.97, 4.87], [5.39, 5.8, 8.63], [6.82, 11.53, 10.88], [9.01, 4.64, 10.23], [11.63, 0.37, 0.82], [8.68, 1.35, 5.23], [11.54, 4.68, 4.3], [2.42, 11.18, 4.73], [6.72, 0.22, 6.31], [10.05, 5.87, 2.63], [0.75, 1.68, 10.5], [4.97, 10.97, 4.51], [2.81, 3.04, 10.76], [0.1, 7.26, 3.79], [10.78, 3.01, 2.65], [2.15, 8.52, 9.48], [3.23, 10.44, 2.66], [4.52, 9.32, 0.86], [6.97, 6.04, 10.57], [6.08, 2.62, 1.07], [9.13, 0.27, 0.31], [4.69, 6.53, 4.1], [8.35, 8.0, 5.34], [6.8, 7.88, 8.55]], "Nb": [[4.27, 7.38, 10.66], [4.17, 8.02, 7.91], [8.25, 1.81, 2.15], [9.52, 8.81, 3.24], [8.18, 4.39, 1.16], [1.93, 1.91, 5.98], [11.26, 8.03, 10.17], [11.41, 11.3, 5.44], [6.5, 8.65, 10.95], [1.89, 9.22, 0.35], [8.93, 10.0, 10.11], [6.08, 4.19, 3.2], [3.77, 8.64, 5.44], [10.12, 0.14, 3.11], [4.32, 1.21, 6.25], [7.58, 6.42, 3.36], [7.92, 2.24, 10.53], [7.63, 10.95, 3.87], [9.56, 3.59, 7.28]], "Ni": [[8.96, 10.47, 5.94], [10.66, 5.81, 11.64], [1.39, 6.77, 11.37], [4.8, 1.43, 10.92], [10.71, 8.85, 5.53], [1.4, 3.24, 8.67], [1.82, 3.36, 3.73], [3.46, 5.97, 6.62], [10.85, 10.4, 7.93], [8.94, 7.25, 9.83], [10.59, 2.93, 9.37], [4.69, 10.76, 7.42], [6.98, 3.73, 8.72], [11.5, 7.72, 1.41], [6.89, 10.43, 8.61], [1.14, 2.68, 1.1], [3.4, 5.11, 2.75], [3.64, 1.3, 3.56], [10.26, 0.59, 9.94]], "Ti": [[5.86, 1.22, 8.74], [1.11, 1.13, 3.1], [10.33, 2.61, 0.19], [11.12, 2.31, 5.2], [0.53, 4.27, 10.75], [10.91, 5.75, 8.65], [9.45, 8.48, 7.7], [10.56, 9.76, 0.61], [3.58, 2.99, 1.83], [0.96, 4.46, 6.75], [4.06, 3.76, 4.9], [2.18, 6.04, 4.71], [6.63, 2.96, 6.47], [6.16, 1.73, 4.03], [8.15, 5.82, 8.1], [0.51, 9.95, 2.8], [2.87, 1.17, 8.92], [7.82, 10.03, 1.3], [0.04, 1.29, 7.87]], "Zr": [[0.73, 10.75, 9.98], [6.19, 5.91, 6.03], [2.45, 5.73, 9.17], [4.34, 10.43, 9.92], [8.72, 7.36, 0.72], [5.47, 0.09, 1.63], [10.14, 6.16, 5.85], [8.81, 0.6, 7.88], [8.7, 3.92, 4.32], [5.89, 8.76, 3.11], [2.71, 7.7, 2.35], [6.46, 9.27, 6.3], [0.89, 7.65, 7.16], [5.3, 4.02, 10.75], [0.86, 5.15, 1.86], [5.52, 6.27, 1.33], [2.64, 0.51, 0.45], [4.1, 3.59, 7.82], [2.11, 10.52, 7.27]]}}, "density": {"method": "The volume that VASP's r²SCAN gave after the learned potential's quench.", "known_error": "Against 31 measured amorphous metals it was 3% high on average, and its root-mean-square error in a change was 9%.", "g_per_cm3": 7.43}, "resistivity": {"method": "Calculated by the Kubo–Greenwood formula, in r²SCAN without spin, by our plane-wave PAW DFT code, at 500 eV on a shifted 3×3×3 mesh. The formula's delta function is broadened to a half-width of 0.1 eV at 1/e of its height. The conductivity is averaged over the axes. The structure is VASP's relaxed one, with no thermal motion, so the temperature enters only by the Fermi function. Spin–orbit coupling, localisation beyond the cell, and a real sample's impurities, voids and surfaces are left out.", "known_error": "It narrowly missed our bar on 93 measured amorphous metals with under 40% of Mn, Fe and Co. It was about 10% low on average, and the root-mean-square error of the logarithm was 26% (32% among films), against 53% for one constant. By a split made afterwards, the 71 that are based on transition metals give 21% against 28%, with 83% of clearly different pairs in the right order, where our bar is 85%. All ten that measure over 300 µΩ cm came out at 0.4 to 0.7 of that. Only one of the 93 held nitrogen, and none was a boride or phosphide of an early transition metal.", "at_300_k_microohm_cm": 176.0, "at_other_broadenings_microohm_cm": {"0.05 eV": 181.0, "0.2 eV": 162.0, "0.4 eV": 151.0}, "notes_on_the_results": {"cautions": ["Among the checked alloys that were calculated at 100 to 200 µΩ cm, one constant did as well as this method (22%), so a small difference from another such alloy may not be real."]}}, "density_of_states": {"method": "Our sums over the same levels, in r²SCAN without spin, by our plane-wave PAW DFT code, each broadened by exp(−x²/s²) with s = 0.15 eV, and counting both spins.", "known_error": "It wasn't checked against measurements. A measured Sommerfeld coefficient is larger than the bare one, by the electrons' coupling to vibrations and spins.", "at_the_fermi_level_per_ev_and_atom": 0.84}, "run_times": ["r²SCAN ground state and Kubo–Greenwood sums in our DFT code (101 atoms): 343 s on 16 vCPUs (AMD EPYC)."]}